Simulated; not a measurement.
{"formula": "CoPd2S4", "space_group": "Imma", "property": "relaxed structure and formation energy", "method": {"name": "r²SCAN", "program": "dft", "known_error": "On compounds other than oxides and halides in our tests, it missed measured formation enthalpies by 0.06 eV per atom and volumes by 1.6% on average. Its competing phases and elements may have used any of our builds. Put on one zero, their energies agreed within 0.13 meV per atom in nine of ten, but about one magnetic run in fifty ended in another state."}, "notes": ["A learned potential took the relaxation's first steps, and DFT finished it. No distortion of lower symmetry was looked for, except any that an order of spins or orbitals brings, so the crystal may be unstable against one.", "The hull is built from a list of measured and predicted phases of these elements, in the same method. Most of those were relaxed by a learned potential and then loosely by DFT, which in a few left the potential's cell as it was.", "In our tests the cohesive energies of 22 transition metals missed by 0.4 eV per atom on average, and a compound carries its elements' errors in proportion.", "The states at the Fermi level are averaged over about 0.1 eV.", "A label such as Pd1 counts that element's sites, in the structure's order.", "Our list of phases has no other structure of this formula, so none was compared."], "values": {"formation_energy_eV_per_atom": -0.403, "energy_above_hull_meV_per_atom": 61, "cohesive_energy_eV_per_atom": 3.94, "band_gap_eV": 0.0, "states_at_fermi_level_per_eV_per_atom": 0.46, "unenhanced_sommerfeld_coefficient_mJ_per_K2_per_mol_of_atoms": 1.08, "density_g_per_cm3": 5.67, "volume_Å3_per_atom": 16.75, "magnetic_order": "none", "dimensions_of_bonding": 3, "is_polar": false, "nearest_neighbours_Å": {"Co–S": 2.25, "Pd–S": 2.32}, "neighbours": {"Co": "6 S (2 at 2.25 and 4 at 2.28 Å) [CoS₆ octahedron, angles 83 to 97°]", "Pd1": "6 S (4 at 2.39 and 2 at 2.41 Å) [PdS₆ octahedron, angles 81 to 99°]", "Pd2": "4 S (2 at 2.32 and 2 at 2.36 Å) [PdS₄ tetrahedron, angles 102 to 117°]", "S1": "2 Co at 2.28 Å and 2 Pd at 2.36 and 2.41 Å", "S2": "1 Co at 2.25 Å and 3 Pd (1 at 2.32 and 2 at 2.39 Å)"}, "shortest_distances_of_other_pairs_Å": {"Co–Co": 3.4, "Co–Pd": 3.46, "Pd–Pd": 3.52}, "lowest_mixture_of_other_formulas": [{"formula": "PdS", "space_group": "P4_2/m", "share_of_atoms": 0.571, "formation_energy_eV_per_atom": -0.467, "structure_is_from": "the Materials Project"}, {"formula": "CoS2", "space_group": "Pa-3", "share_of_atoms": 0.429, "formation_energy_eV_per_atom": -0.46, "structure_is_from": "the Materials Project"}], "energy_above_that_mixture_meV_per_atom": 61}, "structure": {"cell": {"a": 6.793, "b": 7.049, "c": 9.794}, "sites": [["Co", "4c", 0.25, 0.25, 0.25], ["Pd", "4a", 0, 0, 0], ["Pd", "4e", 0, 0.25, 0.6296], ["S", "8h", 0, 0.0352, 0.2444], ["S", "8i", 0.2348, 0.25, 0.0201]], "relaxed_in": "r²SCAN", "before_relaxation": {"source": "a calculated one from the Alexandria database", "space_group": "Imma", "cell": {"a": 6.831, "b": 7.096, "c": 9.849}, "sites": [["Co", "4c", 0.25, 0.25, 0.25], ["Pd", "4a", 0, 0, 0], ["Pd", "4e", 0, 0.25, 0.6305], ["S", "8h", 0, 0.0371, 0.2447], ["S", "8i", 0.2347, 0.25, 0.021]]}}, "notes_on_the_results": {"notes": ["Through its 6 S, Co shares edges with 2 Co and 4 Pd, and corners with 6 Pd. Through its 6 S, Pd1 shares edges with 4 Co and 2 Pd, and corners with 6 Pd (Pd–S–Pd 116 to 118°). Through its 4 S, Pd2 shares corners with 6 Co and 6 Pd (Pd–S–Pd 116 to 118°).", "The formation energy is relative to ferromagnetic fcc Co (lower in r²SCAN than its usual form), fcc Pd (ferromagnetic in r²SCAN, unlike the real metal; the moments lower that metal by about 10 meV per Pd atom) and orthorhombic S₈.", "The relaxed crystal is itself among the listed phases, one built by analogy with a form of Ni₂CoS₄.", "No lower state came from starting with parallel or opposed spins."]}, "run_times": {"relaxation_and_ground_state": ["The learned potential PET-OMat, first guess at the structure, which DFT may not use (14 atoms): 7 s on 4 vCPUs (AMD EPYC).", "r²SCAN single point, 4 runs (14 atoms): from 12 s (192 k-points, light settings) to 18 s (48 k-points, spin-polarised) on 4 vCPUs (AMD EPYC), summing to 59 s.", "r²SCAN single point, 25 runs: from 7 s (14 atoms, 192 k-points, spin-polarised, light settings) to 71 s (28 atoms, 108 k-points, spin-polarised, light settings) on 16 vCPUs (AMD EPYC), summing to 9.8 min.", "r²SCAN relaxation (14 atoms, 192 k-points, 5 steps): 10 s on 16 vCPUs (AMD EPYC).", "r²SCAN single point with band energies (14 atoms, 192 k-points, bands at 176 k-points): 12 s on 16 vCPUs (AMD EPYC).", "Together these used 2.8 vCPU-hours."]}}